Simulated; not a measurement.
{"formula": "CdIn4As4S", "space_group": "R3m", "property": "Bader charges", "method": {"name": "r²SCAN+rVV10, with Bader's analysis of the density", "program": "our DFT code", "known_error": "In our tests on over 100 crystals, our DFT code's and VASP's mean charges of an element differed by 0.01 e in the median, and by about 0.3 e at most, in perchlorates, where our DFT code's match a calculation with all the electrons."}, "notes": ["Sites are numbered by element in the order of the structure's list, and are given only where an element's atoms differ by 0.05 e or more.", "A Bader charge is not an oxidation state: in a salt it's usually smaller, and in an alloy it also counts how the atoms share the space.", "Our own script averages the atoms' charges, and gives any maximum of the density on a bond between two like atoms of a non-metal or metalloid to those atoms."], "caution": "The crystal's structure or ground state is in some doubt; see the notes after the results.", "structure": {"cell": {"a": 4.275, "c": 52.262}, "sites": [["Cd", "3a", 0, 0, 0], ["In", "3a", 0, 0, 0.1996], ["In", "3a", 0, 0, 0.3983], ["In", "3a", 0, 0, 0.6003], ["In", "3a", 0, 0, 0.7988], ["As", "3a", 0, 0, 0.1489], ["As", "3a", 0, 0, 0.5496], ["As", "3a", 0, 0, 0.7481], ["As", "3a", 0, 0, 0.9504], ["S", "3a", 0, 0, 0.3504]], "relaxed_in": "r²SCAN+rVV10", "starting_structure": "a calculated one from the Materials Project"}, "values": {"mean_charges_e": {"Cd": 0.82, "In": 0.87, "As": -0.83, "S": -0.95}, "charges_of_unlike_sites_e": {"In1": 0.84, "In2": 0.95, "In3": 0.84, "In4": 0.84}, "mean_basin_volumes_Å3": {"Cd": 22.5, "In": 23.0, "As": 32.6, "S": 30.8}}, "ground_state": {"method": "r²SCAN+rVV10", "program": "our DFT code", "energy_above_hull_meV_per_atom": 13, "magnetic_order": "none"}, "notes_on_the_results": {"notes": ["The remaining notes are on the crystal's structure and ground state.", "In r²SCAN+rVV10, a gap as narrow as this crystal's is often half the real one, or less."]}, "run_times": {"this_property": ["Our DFT code, r²SCAN+rVV10 single point with Bader charges (10 atoms, 169 k-points): 25 s on 4 vCPUs (AMD EPYC)."]}}